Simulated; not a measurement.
{"formula": "Y2RuAuGa4", "space_group": "Amm2", "property": "optical response and colour of a metal", "method": {"name": "r²SCAN", "program": "dft", "known_error": "In our tests on 21 metals, its reflectance near 633 nm missed the measured one by 4 percentage points in the median, but by 19 to 28 in copper, TiN and AuAl₂, and in an earlier test by 38 in VN."}, "notes": ["The spectrum is that of independent particles, without local fields or spin–orbit coupling. The free electrons' damping isn't calculated, but taken as 0.1 eV. The transitions between bands are smeared by 0.1 eV, and their lifetimes, which would smooth peaks and dips, are left out.", "A reflectance is a flat surface's at normal incidence, and the colour is that of its mirror reflection in daylight. They and ε are means over polarisations. The film is free-standing and has that mean ε, and the sunlight is AM1.5G. The sphere is far smaller than the wavelength, and a value for a range is a mean over photon energy. The dip is the lowest clear local minimum from 390 to 750 nm, and its place is only rough.", "The lowest plasmon is taken as the first energy at which ε₁ rises through zero with an ε₂ under 2, or under 5 if that zero is sharp. The strongest peak of energy loss can lie far higher. Over 8 eV ε₁ often grazes zero, so the plasmon can be many eV wide, and another zero could have counted. Its energy hasn't been tested against measurement."], "values": {"unscreened_plasma_energy_of_free_electrons_eV": 3.69, "least_unscreened_plasma_energy_over_polarisations_eV": 2.89, "polarisation_of_plasmon_and_onset": "along b", "lowest_plasmon_eV": 14.33, "interband_onset_eV": null, "reflectance_percent": {"450 nm": 50, "550 nm": 52, "633 nm": 52, "650 nm": 51}, "permittivity_at_633_nm": {"ε1": 4.2, "ε2": 22}, "dip_in_reflectance": {"wavelength_nm": 400, "reflectance_percent": 47}, "interband_ε2": {"0.5 eV": 65, "0.75 eV": 27, "1 eV": 23, "1.25 eV": 26, "1.5 eV": 23, "2 eV": 22, "3 eV": 15, "5 eV": 9.3}, "colour_CIELAB": {"L*": 77, "a*": 0, "b*": 3, "C*": 3}, "sunlight_absorbed_by_an_opaque_piece_percent": 45, "daylight_through_a_10_nm_film_percent": 23, "width_of_hyperbolic_range_eV": 0.0, "absorption_of_a_small_sphere_in_water_um2_per_um3": {"400 to 700 nm": 14, "700 to 1350 nm": 5.7}, "mean_interband_ε2_from_800_to_2500_nm": 29}, "structure": {"cell": {"a": 6.734, "b": 4.332, "c": 10.24}, "sites": [["Y", "2a", 0, 0, 0], ["Y", "2b", 0.5, 0, 0.1647], ["Ru", "2a", 0, 0, 0.2857], ["Au", "2b", 0.5, 0, 0.8746], ["Ga", "4c", 0.1905, 0, 0.7106], ["Ga", "4c", 0.2985, 0, 0.4473]], "relaxed_in": "r²SCAN", "starting_structure": "a calculated one from the Open Quantum Materials Database"}, "ground_state": {"method": "r²SCAN", "program": "dft", "energy_above_hull_meV_per_atom": 79, "magnetic_order": "none"}, "notes_on_the_results": {"notes": ["The free electrons' plasma energy is 3.69 eV (2.9 along a, 4.6 along b and 3.4 along c). The plasmon is given for light polarised along b, where the crystal conducts best. That polarisation's ε₁ first rises through zero at 1.74 eV, but with an ε₂ of 16 that is too damped to count as a plasmon. The lowest zero that is sharp, or has little loss, is the plasmon at 14.33 eV.", "For light polarised along b, the ε₂ of the transitions between bands is already over 1 at 0.3 eV, the lowest energy that is looked at, so no onset is given. A clear window, in which it stays under 1 just above the plasmon, is looked for only where the plasmon lies under 5 eV.", "At 633 nm, by axis, ε is 3.1 + 30i along a, 1.8 + 17i along b and 7.6 + 19i along c. Depending on the polarisation, it reflects 59% along a, 49% along b and 49% along c, a contrast of 10 points.", "The absorption of a small sphere of it in water has no strong, clear peak between 0.5 and 5 eV, but rises to 59 μm² per μm³ by 5 eV. The sphere's plasmon needs ε₁ near −3.5 and a small ε₂.", "From 2.01 eV to 4.77 eV, ε₁ is negative for one polarisation and positive for another, and that is the widest of several such stretches. But to count as hyperbolic it has to be larger in size than ε₂ in both, and no such range is 0.05 eV wide. Within that stretch it comes nearest at 3.99 eV, where ε is −1.8 + 10i along a, 3.7 + 10i along b and −3.6 + 9.9i along c."]}, "run_times": {"this_property": ["r²SCAN single point with independent-particle optics (8 atoms, 480 k-points, 240-point k-mesh for the optics, 115 bands, k·p interpolation between the k-points): 90 s on 4 vCPUs (AMD EPYC)."]}}